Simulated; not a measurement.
{"formula": "Mg4PdCu2", "space_group": "R-3m", "property": "relaxed structure and formation energy", "method": {"name": "r²SCAN", "program": "dft", "known_error": "On alloys and other crystals with few anions or none in our tests, it missed measured formation enthalpies by 0.05 eV per atom and volumes by 1.5% on average. Its competing phases and elements may have used any of our builds. Put on one zero, their energies agreed within 0.13 meV per atom in nine of ten, but about one magnetic run in fifty ended in another state."}, "notes": ["A learned potential took the relaxation's first steps, and DFT finished it. No distortion of lower symmetry was looked for, except any that an order of spins or orbitals brings, so the crystal may be unstable against one.", "The hull is built from a list of measured and predicted phases of these elements, in the same method. Most of those were relaxed by a learned potential and then loosely by DFT, which in a few left the potential's cell as it was.", "In our tests the cohesive energies of 22 transition metals missed by 0.4 eV per atom on average, and a compound carries its elements' errors in proportion.", "The states at the Fermi level are averaged over about 0.1 eV.", "A label such as Mg1 counts that element's sites, in the structure's order.", "The formation energy is relative to hcp Mg, fcc Pd (ferromagnetic in r²SCAN, unlike the real metal; the moments lower that metal by about 10 meV per Pd atom) and fcc Cu.", "Our list of phases has no other structure of this formula, so none was compared."], "structure": {"cell": {"a": 4.423, "c": 21.338}, "sites": [["Mg", "6c", 0, 0, 0.1283], ["Mg", "6c", 0, 0, 0.3796], ["Pd", "3a", 0, 0, 0], ["Cu", "6c", 0, 0, 0.2559]], "relaxed_in": "r²SCAN", "before_relaxation": {"source": "a calculated one from the Alexandria database", "space_group": "R-3m", "cell": {"a": 4.46, "c": 21.55}, "sites": [["Mg", "6c", 0, 0, 0.1283], ["Mg", "6c", 0, 0, 0.3797], ["Pd", "3a", 0, 0, 0], ["Cu", "6c", 0, 0, 0.2553]]}}, "values": {"formation_energy_eV_per_atom": -0.219, "energy_above_hull_meV_per_atom": 75, "cohesive_energy_eV_per_atom": 2.9, "band_gap_eV": 0.0, "states_at_fermi_level_per_eV_per_atom": 0.37, "unenhanced_sommerfeld_coefficient_mJ_per_K2_per_mol_of_atoms": 0.87, "density_g_per_cm3": 4.56, "volume_Å3_per_atom": 17.21, "magnetic_order": "none", "dimensions_of_bonding": 3, "is_polar": false, "nearest_neighbours_Å": {"Mg–Cu": 2.64, "Mg–Pd": 2.74}, "neighbours": {"Mg1": "4 Cu (1 at 2.72 and 3 at 2.77 Å), 1 Pd at 2.74 Å and 6 Mg (3 at 3.03 and 3 at 3.10 Å)", "Mg2": "4 Cu at 2.64 Å, 3 Pd at 2.74 Å and 3 Mg at 3.10 Å", "Pd": "8 Mg at 2.74 Å and 6 Cu at 3.04 Å", "Cu": "8 Mg (4 at 2.64, 1 at 2.72 and 3 at 2.77 Å) and 3 Pd at 3.04 Å"}, "lowest_mixture_of_other_formulas": [{"formula": "Mg5Pd2", "space_group": "P6_3/mmc", "share_of_atoms": 0.438, "formation_energy_eV_per_atom": -0.468, "structure_is_from": "the Materials Project"}, {"formula": "MgCu2", "space_group": "Fd-3m", "share_of_atoms": 0.348, "formation_energy_eV_per_atom": -0.126, "structure_is_from": "the Materials Project"}, {"formula": "Mg8PdCu3", "space_group": "P2", "share_of_atoms": 0.214, "formation_energy_eV_per_atom": -0.213, "structure_is_by_analogy": true}], "energy_above_that_mixture_meV_per_atom": 75}, "notes_on_the_results": {"notes": ["No lower state came from starting with parallel spins."]}, "run_times": {"relaxation_and_ground_state": ["The learned potential PET-MAD, first guess at the structure, which DFT may not use (7 atoms): 13 s on 4 vCPUs (AMD EPYC).", "r²SCAN single point, 5 runs (7 atoms): from 6 s (108 k-points, spin-polarised) to 12 s (864 k-points) on 4 vCPUs (AMD EPYC), summing to 44 s.", "r²SCAN relaxation (7 atoms, 338 k-points, 5 steps): 14 s on 4 vCPUs (AMD EPYC).", "r²SCAN single point with band energies (7 atoms, 392 k-points, bands at 180 k-points): 18 s on 4 vCPUs (AMD EPYC).", "Together these used 5.9 vCPU-minutes."]}}